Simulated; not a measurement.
{"formula": "Y4CuGe8", "space_group": "Pmm2", "property": "orbital make-up of the electronic states", "method": {"name": "r²SCAN, with Löwdin's projections of the states", "program": "our DFT code", "known_error": "In our tests on 61 crystals, our DFT code and VASP agreed within 0.05 eV on a centre and 1 point on a share nine times in ten, but another choice of orbitals often changes a share by 10 to 60% of itself, and typically moves a centre by 0.1 eV, or by 0.3 for an early metal's d and 0.7 for a metal's p."}, "notes": ["Our DFT code projects the states on free atoms' orbitals, made orthogonal by Löwdin's method, and our own script averages over energy, so counts and shares are approximate.", "A shell's centre is the mean energy of the middle 80% of its filled states, over all its element's atoms, and its marks are the means around their 10% and 90% points. Its count includes its share of the bonds, so a formally empty shell has one too.", "Energies are from the Fermi level, and states are counted down to −12 eV, or −17 for Y 4d, Ge 4s and Ge 4p. A shell may have gaps between its marks, so its centre is a mean and needn't be a level. Weight in a distant band can pull a mark far out, and the centre too.", "Densities of states are of both spins, and are converged to about 5%, except beside narrow peaks and in dips. Those at the Fermi level are averaged over about 0.1 eV, so beside a steep edge they take in its tail.", "The rest of the states lies in shells that aren't named, such as most elements' outer s, or in no orbital, as between the atoms. Most metals' empty p shells aren't projected on, so their neighbours' counts and shares take in part of that weight.", "The d shell of Y is wide enough to take in part of the neighbours' states, so its weight in the filled states and at the Fermi level can be too high."], "values": {"filled_shells": {"Y 4d": {"electrons_per_atom": 2.2, "centre_eV": -2.5, "lower_mark_eV": -8.2, "upper_mark_eV": -0.4}, "Cu 3d": {"electrons_per_atom": 9.7, "centre_eV": -4.0, "lower_mark_eV": -4.9, "upper_mark_eV": -2.7}, "Ge 4s": {"electrons_per_atom": 1.4, "centre_eV": -8.41, "lower_mark_eV": -11.1, "upper_mark_eV": -3.7}, "Ge 4p": {"electrons_per_atom": 2.8, "centre_eV": -2.86, "lower_mark_eV": -7.4, "upper_mark_eV": -0.7}}, "states_at_the_fermi_level_per_eV_per_atom": 0.32, "mean_states_per_eV_per_atom_in_ranges_from_the_fermi_level": {"−1.5 to 0 eV": 0.52, "−0.3 to 0 eV": 0.36, "0 to 0.3 eV": 0.29, "0 to 1.5 eV": 0.28}, "shares_at_the_fermi_level_percent": {"Ge 4p": 48, "Y 4d": 42, "Ge 4s": 5, "Cu 3d": 3, "the rest": 3}, "states_at_the_fermi_level_per_eV_per_atom_of_its_element": {"Y 4d": 0.43, "Cu 3d": 0.13, "Ge 4s": 0.024, "Ge 4p": 0.25}}, "structure": {"cell": {"a": 3.926, "b": 4.036, "c": 16.796}, "sites": [["Y", "1a", 0, 0, 0], ["Y", "1b", 0, 0.5, 0.4909], ["Y", "1c", 0.5, 0, 0.2108], ["Y", "1d", 0.5, 0.5, 0.7036], ["Cu", "1a", 0, 0, 0.7775], ["Ge", "1a", 0, 0, 0.3549], ["Ge", "1a", 0, 0, 0.6378], ["Ge", "1b", 0, 0.5, 0.1545], ["Ge", "1b", 0, 0.5, 0.8618], ["Ge", "1c", 0.5, 0, 0.5465], ["Ge", "1c", 0.5, 0, 0.8613], ["Ge", "1d", 0.5, 0.5, 0.0605], ["Ge", "1d", 0.5, 0.5, 0.3473]], "relaxed_in": "r²SCAN", "starting_structure": "a calculated one from the Alexandria database"}, "ground_state": {"method": "r²SCAN", "program": "our DFT code", "energy_above_hull_meV_per_atom": 26, "magnetic_order": "none"}, "notes_on_the_results": {"notes": ["Within 1.5 eV of the Fermi level the density of states, per eV and atom and averaged over about 0.1 eV, is highest (0.63) at −1.05 eV. Within 1.5 eV of the Fermi level it is lowest (0.21) at +0.45 eV."]}, "run_times": {"this_property": ["Our DFT code, r²SCAN single point with density of states (13 atoms, 243 k-points, 1,088-point k-mesh for the density of states): 76 s on 16 vCPUs (AMD EPYC)."]}}